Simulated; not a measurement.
{"material": "amorphous Ge₂₀Se₇₁S₉", "nominal_atomic_percent": {"Ge": 20.0, "S": 9.0, "Se": 71.0}, "how_its_cells_were_made": "A learned potential (a NEP) cooled 6 melts of about 100 atoms (starting temperature 1200 K) at 0.7 K/ps, under 0.3 GPa, and another, PET-MAD, annealed them. VASP, in r²SCAN+rVV10 without spin, then relaxed each glass's atoms and volume at 0 K. The melts were cooled under a load, which was chosen to bring six trial glasses near their measured densities. So fast a quench leaves more disorder than a real glass has, and the composition may really crystallise or unmix.", "cell": "Number 4 of 6. One cell's values scatter about the glass's.", "atoms_in_the_cell": {"Ge": 20, "S": 9, "Se": 71}, "structure": {"method": "A learned potential's quench, last relaxed in r²SCAN+rVV10 by our DFT code.", "cubic_cell_side_angstrom": 14.402, "positions_angstrom": {"Ge": [[8.27, 12.25, 13.67], [3.84, 3.36, 5.64], [13.75, 0.4, 12.32], [5.07, 11.93, 8.35], [10.5, 8.59, 8.8], [10.78, 0.72, 7.9], [10.48, 13.16, 5.68], [6.8, 5.09, 5.94], [0.93, 1.59, 5.73], [11.91, 4.84, 2.05], [2.5, 11.59, 6.75], [2.24, 8.88, 14.38], [13.94, 3.22, 3.55], [3.7, 7.87, 11.21], [8.91, 6.7, 2.8], [4.24, 2.84, 0.22], [4.62, 4.54, 12.14], [10.93, 12.83, 12.25], [13.09, 7.33, 7.55], [4.45, 5.52, 8.58]], "S": [[6.0, 3.0, 5.91], [13.85, 12.93, 0.87], [1.56, 8.14, 6.24], [11.7, 3.16, 3.51], [2.91, 4.32, 13.58], [3.07, 1.41, 6.36], [10.01, 0.95, 5.8], [3.46, 7.46, 9.05], [3.17, 5.15, 6.8]], "Se": [[13.93, 0.65, 0.31], [8.02, 6.98, 0.6], [0.79, 1.92, 11.17], [3.2, 4.26, 3.5], [5.82, 6.58, 4.35], [11.85, 7.48, 11.73], [2.47, 11.22, 13.92], [5.1, 3.85, 2.19], [0.25, 3.86, 5.72], [9.07, 8.99, 0.02], [4.08, 10.19, 11.35], [10.5, 12.15, 0.11], [7.25, 14.22, 0.09], [9.69, 4.73, 10.37], [6.74, 13.62, 8.43], [9.06, 4.56, 5.41], [8.69, 9.56, 7.63], [14.31, 4.87, 1.91], [7.32, 1.23, 3.39], [5.3, 13.43, 11.98], [1.69, 7.6, 12.42], [10.92, 6.44, 7.75], [4.28, 8.22, 1.06], [5.73, 0.49, 10.12], [9.87, 8.7, 11.08], [4.32, 9.83, 2.75], [0.29, 6.06, 8.78], [5.58, 6.7, 12.06], [1.45, 12.15, 1.41], [12.88, 1.74, 8.36], [1.39, 12.52, 4.88], [11.48, 0.69, 11.83], [7.03, 10.28, 14.12], [5.97, 10.4, 9.99], [7.73, 7.96, 4.45], [11.28, 7.01, 2.91], [8.58, 4.36, 3.12], [5.5, 11.8, 1.9], [0.13, 12.67, 11.64], [6.18, 14.0, 4.67], [9.9, 9.94, 5.62], [14.34, 4.05, 11.78], [8.32, 3.35, 9.02], [11.9, 7.7, 14.03], [13.04, 4.78, 10.01], [13.72, 11.26, 4.85], [12.14, 12.69, 3.98], [12.53, 11.45, 11.21], [0.48, 8.5, 1.51], [12.63, 9.52, 8.38], [11.06, 12.74, 7.93], [13.16, 9.6, 0.38], [6.73, 6.04, 8.13], [4.72, 10.97, 6.19], [6.08, 2.94, 13.12], [8.79, 0.19, 1.93], [3.27, 0.24, 12.42], [3.34, 0.64, 0.31], [9.28, 3.52, 13.93], [9.1, 1.19, 9.51], [8.65, 5.21, 12.39], [11.52, 4.06, 14.24], [1.37, 9.77, 7.73], [3.93, 3.73, 10.02], [8.77, 12.43, 11.34], [8.63, 11.8, 4.94], [14.13, 0.13, 7.17], [2.91, 12.84, 8.75], [13.97, 7.68, 5.35], [0.64, 1.13, 3.4], [4.41, 13.43, 3.23]]}}, "density": {"method": "The volume that VASP's r²SCAN+rVV10 gave after the learned potential's quench.", "known_error": "It was about 4% under the measured density in 32 chalcogenide glasses and films.", "g_per_cm3": 4.08}, "thermal_conductivity": {"method": "Calculated by the harmonic theory of Allen and Feldman, in r²SCAN+rVV10 without spin, by our plane-wave PAW DFT code. That relaxed the cell's atoms again at its volume, to 0.003 eV/Å, and found its force constants by perturbation theory, at 300 eV and Γ. They were interpolated to 4×4×4 wavevectors, with the long-ranged forces of the Born charges. A mode's diffusivity sums its couplings to the others by the heat flux, and we gave that sum's delta function a Gaussian's standard deviation of 0.39 meV, which is four spacings of the lower half of the modes. The modes have Bose–Einstein statistics, and the structure is frozen at every temperature. Anharmonicity, the long free paths of sound waves, any electrons' heat and a film's interfaces are left out.", "known_error": "It usually reads low, and it failed its check on changes. For about 35 chalcogenide glasses and films at room temperature, it gave a median of about 0.75 of the measured value, and 0.6 to 1.15 for eight in ten. Most bulk selenides read about 0.7, as did Ge₂Sb₂Te₅, the best-measured film, while one laboratory's films and two Te-rich glasses mostly read high. It followed the changes among bulk Ge–Ga–Se glasses, but among like tellurides it did worse than assuming none. Other temperatures are unchecked, and many such glasses soften or crystallise below 600 K.", "at_300_k_w_per_m_k": 0.151, "along_x_y_and_z_at_300_k_w_per_m_k": [0.154, 0.145, 0.154], "by_temperature_w_per_m_k": {"100 K": 0.138, "150 K": 0.145, "200 K": 0.148, "250 K": 0.15, "300 K": 0.151, "400 K": 0.152, "500 K": 0.152, "600 K": 0.152}}, "dielectric_response": {"method": "Perturbation theory in r²SCAN+rVV10 by our DFT code, on one shifted k-point, with the ions' part from the harmonic modes at Γ. One soft mode can dominate that part in a cell.", "known_error": "These weren't checked against measurements, and defect levels in a quenched cell's gap can inflate them. In 99 chalcogenide cells the electronic constant was a median 6% above that of a method in VASP, and the static one 9%.", "electronic_dielectric_constant": 6.42, "static_dielectric_constant": 8.11, "mean_born_charges_e": {"Ge": 2.42, "S": -1.21, "Se": -0.53}}, "run_times": ["r²SCAN+rVV10 relaxation, perturbation theory with a field and Allen–Feldman sums in our DFT code (100 atoms): 966 s on 16 vCPUs (AMD EPYC)."]}